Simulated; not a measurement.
{"formula": "SrIn6Sn2", "space_group": "P4/mmm", "property": "optical response and colour of a metal", "method": {"name": "r²SCAN", "program": "dft", "known_error": "In our tests on 21 metals, its reflectance near 633 nm missed the measured one by 4 percentage points in the median, but by 19 to 28 in copper, TiN and AuAl₂, and in an earlier test by 38 in VN."}, "notes": ["The spectrum is that of independent particles, without local fields or spin–orbit coupling. The free electrons' damping isn't calculated, but taken as 0.1 eV. The transitions between bands are smeared by 0.1 eV, and their lifetimes, which would smooth peaks and dips, are left out.", "A reflectance is a flat surface's at normal incidence, and the colour is that of its mirror reflection in daylight. They and ε are means over polarisations. The film is free-standing and has that mean ε, and the sunlight is AM1.5G. The sphere is far smaller than the wavelength, and a value for a range is a mean over photon energy.", "The lowest plasmon is taken as the first energy at which ε₁ rises through zero with an ε₂ under 2, or under 5 if that zero is sharp. The strongest peak of energy loss can lie far higher. Over 8 eV ε₁ often grazes zero, so the plasmon can be many eV wide, and another zero could have counted. Its energy hasn't been tested against measurement.", "The remaining notes are on the crystal's structure and ground state.", "r²SCAN puts grey tin, the reference for Sn, about 0.1 eV per atom too far below white tin, the metal (against the real difference in Mehl et al., arXiv:2010.07168). So a metal's formation energy can be about 0.1 eV too high for each Sn atom, as our fit to measured intermetallics also finds, with a wide scatter. That changes its energy above the hull only where elemental Sn is a competing phase."], "caution": "The crystal's structure or ground state is in some doubt; see the notes after the results.", "values": {"unscreened_plasma_energy_of_free_electrons_eV": 5.22, "least_unscreened_plasma_energy_over_polarisations_eV": 5.08, "polarisation_of_plasmon_and_onset": "none, as they are those of the mean ε", "lowest_plasmon_eV": 11.26, "interband_onset_eV": null, "reflectance_percent": {"450 nm": 77, "550 nm": 76, "633 nm": 77, "650 nm": 78}, "permittivity_at_633_nm": {"ε1": -25, "ε2": 24}, "interband_ε2": {"0.5 eV": 113, "0.75 eV": 101, "1 eV": 77, "1.25 eV": 60, "1.5 eV": 46, "2 eV": 23, "3 eV": 10, "5 eV": 2.2}, "plasmonic_quality_−ε1/ε2_at_633_nm": 1.0, "colour_CIELAB": {"L*": 90, "a*": 0, "b*": 0, "C*": 0}, "sunlight_absorbed_by_an_opaque_piece_percent": 22, "daylight_through_a_10_nm_film_percent": 15, "width_of_hyperbolic_range_eV": 0.0, "absorption_of_a_small_sphere_in_water_um2_per_um3": {"400 to 700 nm": 8.6, "700 to 1350 nm": 2.2}, "mean_interband_ε2_from_800_to_2500_nm": 78}, "structure": {"cell": {"a": 4.6, "c": 12.237}, "sites": [["Sr", "1a", 0, 0, 0], ["In", "1b", 0, 0, 0.5], ["In", "1d", 0.5, 0.5, 0.5], ["In", "4i", 0, 0.5, 0.2892], ["Sn", "2h", 0.5, 0.5, 0.1205]], "relaxed_in": "r²SCAN", "starting_structure": "a calculated one from the Alexandria database"}, "ground_state": {"method": "r²SCAN", "program": "dft", "energy_above_hull_meV_per_atom": 76, "magnetic_order": "none"}, "notes_on_the_results": {"notes": ["The free electrons' plasma energy is 5.22 eV (5.3 across c and 5.1 along c). With the transitions between bands, the lowest plasmon lies at 11.26 eV, where the mean ε₁ rises through zero and ε₂, with the free electrons' part, is 0.15.", "The mean ε₂ of the transitions between bands is already over 1 at 0.3 eV, the lowest energy that is looked at, so no onset is given. A clear window, in which it stays under 1 just above the plasmon, is looked for only where the plasmon lies under 5 eV.", "At 633 nm, by axis, ε is −19 + 26i across c and −38 + 21i along c. Depending on the polarisation, it reflects 73% across c and 86% along c, a contrast of 13 points.", "The absorption of a small sphere of it in water has no strong, clear peak between 0.5 and 5 eV, but rises to 131 μm² per μm³ by 5 eV. The sphere's plasmon needs ε₁ near −3.5 and a small ε₂.", "The remaining notes are on the crystal's structure and ground state.", "Another structure of this formula, one from Alexandria in space group P-3m1, lies 17 meV per atom below the crystal."]}, "run_times": {"this_property": ["r²SCAN single point with independent-particle optics (9 atoms, 256 k-points, 128-point k-mesh for the optics, 136 bands, k·p interpolation between the k-points): 2.6 min on 4 vCPUs (Intel Xeon)."]}}